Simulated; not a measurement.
{"formula": "CuAu14Zn", "space_group": "Amm2", "property": "Bader charges", "method": {"name": "r²SCAN, with Bader's analysis of the density", "program": "our DFT code", "known_error": "In our tests on over 100 crystals, our DFT code's and VASP's mean charges of an element differed by 0.01 e in the median, and by about 0.3 e at most, in perchlorates, where our DFT code's match a calculation with all the electrons."}, "notes": ["Sites are numbered by element in the order of the structure's list, and are given only where an element's atoms differ by 0.05 e or more.", "A Bader charge is not an oxidation state: in a salt it's usually smaller, and in an alloy it also counts how the atoms share the space.", "Our own script averages the atoms' charges, and gives any maximum of the density on a bond between two like atoms of a non-metal or metalloid to those atoms.", "Electrons between the atoms, as in an electride, count as an atom's unless the density has a maximum there.", "The values leave out spin–orbit coupling."], "structure": {"cell": {"a": 9.477, "b": 5.86, "c": 9.811}, "sites": [["Cu", "2a", 0, 0, 0], ["Au", "2b", 0.5, 0, 0.1529], ["Au", "2b", 0.5, 0, 0.6532], ["Au", "4c", 0.2472, 0, 0.8262], ["Au", "4c", 0.2482, 0, 0.3256], ["Au", "4d", 0, 0.2494, 0.2556], ["Au", "4e", 0.5, 0.2498, 0.4057], ["Au", "8f", 0.2337, 0.2498, 0.0727], ["Zn", "2a", 0, 0, 0.5003]], "relaxed_in": "r²SCAN", "starting_structure": "a calculated one from the Alexandria database"}, "values": {"mean_charges_e": {"Cu": 0.38, "Au": -0.07, "Zn": 0.67}, "charges_of_unlike_sites_e": {"Au1": -0.03, "Au2": -0.03, "Au3": -0.03, "Au4": -0.04, "Au5": -0.17, "Au6": -0.02, "Au7": -0.12}, "mean_basin_volumes_Å3": {"Cu": 11.9, "Au": 17.8, "Zn": 11.6}}, "ground_state": {"method": "r²SCAN", "program": "our DFT code", "energy_above_hull_meV_per_atom": 20, "magnetic_order": "none"}, "run_times": {"this_property": ["Our DFT code, r²SCAN single point with Bader charges (16 atoms, 864 k-points): 2.0 min on 16 vCPUs (Intel Xeon)."]}}